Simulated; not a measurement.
{"step": "SiH3N(CH3)2* → SiH2N(CH3)2* + H*", "face": "ZrSi₂(021)", "about": "Part of a network of reactions for the thermal atomic layer deposition of ZrSi2 on itself. The slab was cut from the crystal at rev-vdW-DF2's lattice (a = 3.698, b = 14.789, c = 3.674 Å), and is 8.9 Å thick, with its lowest 56% of atoms held and Si outermost. In rev-vdW-DF2 it had the lowest surface energy, by only 2.8%, of 36 endings of 9 low-index faces that aren't polar, each in its smallest cell, at chemical potentials midway between those of the film's equilibria with its two neighbouring solids. In rev-vdW-DF2's tests of this slab with Cl, CO and an adatom, a finer k-mesh than the energies' moved an energy of adsorption by up to 0.02 eV (1.3%), a wider cell (where the site was the same) by 0.03 eV (2.3%), and more held layers by 0.10 eV (7.1%), where the percentages are of those energies' mean size. By rev-vdW-DF2's static energies this ending would take up more Si even at the film's Si-poor limit, so a lone fragment here binds to a face that would probably be partly covered.", "method": "Plane-wave PAW DFT in our DFT code. rev-vdW-DF2 made the structures and vibrations, from starts that learned potentials proposed, and r²SCAN+rVV10, optB88-vdW and RPBE are single points on those structures. optB88-vdW is close kin to rev-vdW-DF2, so their agreement shows little, and RPBE has no dispersion, so it binds large fragments too weakly. A star marks what is adsorbed. Each fragment is alone in its cell on a clean face, where a film that grows is crowded and rough. Energies are electronic, with no zero-point energy unless they say so. The slab is Zr18Si36, with its lowest 30 atoms held, in a cell of 0.92 nm² by 25 Å, with a dipole correction. Its k-mesh is 2×2 shifted for structures and 3×3 for energies, which are extrapolated from a Gaussian smearing of 0.2 eV. Each energy had a search for lower electronic states. rev-vdW-DF2's also tested for a magnet, and the other methods have spin only where it found one. Wavenumbers are with the slab held still, so by the reduced mass the stretch of a bond to one of its atoms is too low, by up to about half where that atom is much the lighter. Reactants and products are each at their lowest found, and apart, from runs that aren't among those timed here. For a metal complex that any cycle doses, a whole silane, H2, O2, O3 and N2O, that is only among the forms in which it lands from the gas. Free molecules and solids were relaxed in rev-vdW-DF2 too, in cells and meshes of their own, and each method has one cutoff for them and the slab. Atoms count as bonded within 1.22 times the sum of their covalent radii plus 0.1 Å, and hollows of different stacking aren't told apart.", "search": "The learned potential PET-MAD began 54 scans and 120 guesses with the bonds half made, and refined the lowest, which it also tried at 72 other places. Another learned potential climbed from 32 copies of the lowest tops. DFT tried 3 of the lowest paths, and a lower one may exist. Moves between sites and conformers are taken to be faster than the step. One calculator jumped between all these structures, which is the likely cause of any warning on its trajectory's energy. This is a second and harder search, whose top is given in place of the first one's.", "known_errors": ["Against 15 barriers of small molecules on Ru, Rh, Ir and NiAl, derived from measurements (three are those of functionals that match molecular beams, one of them RPBE), the mean absolute error was 0.41 eV (46% of the mean size) in rev-vdW-DF2, 0.50 (55%) in r²SCAN+rVV10, 0.35 (39%) in optB88-vdW and 0.16 (18%) in RPBE. On average rev-vdW-DF2 put the 7 from the gas 0.56 eV (77%) too low, the 5 splittings on the surface 0.29 eV (31%) too low and the 3 recombinations 0.28 eV (22%) too high. In rev-vdW-DF2, 29 differences between them of over 0.2 eV (0.87 on average) were 58% off, and 86% had the right sign. So rev-vdW-DF2 missed our pass mark (0.2 eV and 25%, with differences under 50% off and 85% right in sign). RPBE met it. Trends between faces are barely tested. No measured case had a halogen, a precursor or a large ligand, or was on Mo or a silicide.", "A random 162 steps were searched again on PET-MAD alone, about three times as hard and from another seed. In rev-vdW-DF2 its top was over 0.1 eV lower (about 14% of a typical barrier) in 24, and that much higher in 11. Only 10 of the lower ones were converged saddles that lead to the products, and those were at most 0.5 eV lower.", "As a test of the program alone, VASP made r²SCAN+rVV10 single points on the same structures for 1099 steps of smaller fragments without spin. Its barriers differed from our DFT code's by a mean 0.004 eV (0.6% of their mean size), and by at most 0.03."], "outcome": "The top is a saddle that was converged on DFT's forces, with a negative curvature along its mode. DFT relaxations from its two sides gave the structures before and after it. Those could stop at 0.05 eV/Å, so either may be a shelf and no true minimum.", "top_above_the_reactants_eV": {"rev-vdW-DF2": 0.21, "r²SCAN+rVV10": 0.32, "optB88-vdW": 0.25, "RPBE": 0.23, "range": "0.11 eV, 44% of their mean size (0.11 eV without RPBE)"}, "top_above_the_free_molecule_eV": {"rev-vdW-DF2": -1.17, "r²SCAN+rVV10": -1.22, "optB88-vdW": -1.01, "RPBE": 0.15, "range": "1.37 eV, 154% of their mean size (0.21 eV without RPBE)", "signs": "differ, but only by RPBE's"}, "reaction_energy_eV": {"rev-vdW-DF2": -0.53, "r²SCAN+rVV10": -0.58, "optB88-vdW": -0.63, "RPBE": -0.9, "range": "0.37 eV, 56% of their mean size (0.10 eV without RPBE)", "signs": "agree"}, "rates": {"about": "By transition-state theory, at kT/h over the highest in free energy of the top and the two sides, with no tunnelling, diffusion or count of equivalent paths. Where two fragments meet, a constant is per site, and is to be multiplied by both coverages. The adsorbate's atoms vibrate harmonically on a rigid slab, with imaginary modes and those under 50 cm⁻¹ raised to that, which understates the entropy of what is loosely bound.", "°C": [200, 300, 400], "forward": {"rev-vdW-DF2_zero_point_change_to_the_top_eV": -0.07, "rev-vdW-DF2_prefactor_over_the_top_at_300_°C_per_s": "9.1e+12", "log10_rate_constant_per_s": {"rev-vdW-DF2": [11.4, 11.7, 12.0], "r²SCAN+rVV10": [10.2, 10.8, 11.1], "optB88-vdW": [11.0, 11.4, 11.6], "RPBE": [11.2, 11.5, 11.8], "range": [1.2, 0.9, 0.9], "range_without_RPBE": [1.2, 0.9, 0.9]}}, "backward": {"rev-vdW-DF2_zero_point_change_to_the_top_eV": -0.02, "rev-vdW-DF2_prefactor_over_the_top_at_300_°C_per_s": "1.3e+11", "log10_rate_constant_per_s": {"rev-vdW-DF2": [3.4, 4.7, 5.6], "r²SCAN+rVV10": [1.7, 3.4, 4.5], "optB88-vdW": [1.9, 3.5, 4.6], "RPBE": [-0.7, 1.3, 2.8], "range": [4.1, 3.4, 2.8], "range_without_RPBE": [1.7, 1.3, 1.1]}}, "from_the_gas": {"about": "Of an ideal gas that is trapped at every collision, and then either leaves or takes this step, on 15 sites a nm².", "collisions_per_site_and_s_at_10_Pa": [9300.0, 8500.0, 7800.0], "log10_chance_per_collision": {"rev-vdW-DF2": [0.0, 0.0, 0.0], "r²SCAN+rVV10": [0.0, 0.0, 0.0], "optB88-vdW": [0.0, 0.0, 0.0], "RPBE": [-7.9, -7.5, -7.3], "range": [7.9, 7.5, 7.3], "range_without_RPBE": [0.0, 0.0, 0.0]}}}, "in_rev-vdW-DF2": {"apart": {"SiH3N(CH3)2*": "N to 1 Si; Si to 2 Si and 2 Zr; H to 1 Zr (×2)", "SiH2N(CH3)2*": "Si to 1 Si and 1 Zr; H to 1 Zr", "H*": "H to 1 Si and 1 Zr"}, "along_the_path": {"before": {"eV_against_the_top_on_the_structures_mesh": -0.01, "parting_Si10–H13_Å": 1.62, "bonded": "N to 1 Si; Si to 1 Si and 2 Zr; H to 1 Zr (×2)"}, "top": {"eV_against_the_top_on_the_structures_mesh": 0.0, "parting_Si10–H13_Å": 1.73, "bonded": "N to 1 Si; Si to 1 Si and 2 Zr; H to 1 Zr (×2)"}, "after": {"eV_against_the_top_on_the_structures_mesh": -0.19, "parting_Si10–H13_Å": 2.62, "bonded": "N to 1 Si; Si to 1 Si and 2 Zr; H to 1 Zr; H to 1 Si and 1 Zr"}}, "at_the_top": {"bonds_to_the_slab_Å": {"N5–Si(s)": [1.97], "Si10–Si(s)": [2.69], "Si10–Zr(s)": [2.71, 2.98], "H11–Zr(s)": [2.0], "H13–Zr(s)": [2.14]}, "own_bonds_Å": {"C1–N5": 1.49, "N5–C6": 1.49, "N5–Si10": 1.98, "Si10–H11": 1.61, "Si10–H12": 1.5, "Si10–H13": 1.73}, "bader_charge_e": -0.76, "bader_charges_e": {"C1": 0.26, "N5": -1.44, "C6": 0.27, "Si10": 1.79}, "work_function_eV": {"clean": 4.95, "with_it": 3.92}, "d_band_centre_of_the_bonded_atoms_when_clean_eV": 1.31, "largest_move_of_a_slab_atom_Å": 0.27, "wavenumbers_cm-1": "167i 104 121 179 190 209 232 269 302 314 411 452 484 650 721 753 842 863 992 1069 1085 1128 1143 1187 1323 1377 1405 1421 1422 1440 1445 1467 2106 2915 2925 2985 2993 3001 3025", "structure_Å": "C1 0.00 0.00 2.18; H2 0.53 -0.95 2.34; H3 -0.95 -0.20 1.67; H4 -0.20 0.47 3.16; N5 0.86 0.91 1.36; C6 2.15 1.04 2.08; H7 2.64 0.06 2.18; H8 2.83 1.71 1.54; H9 1.96 1.46 3.08; Si10 -0.11 2.60 1.01; H11 -1.38 1.62 0.82; H12 -0.35 3.03 2.42; H13 1.35 3.44 0.61; Si(s) 0.96 0.19 -0.47; Zr(s) -1.43 1.70 -1.18; Zr(s) 0.67 4.64 -1.02; Si(s) -1.96 4.31 0.06"}}, "run_times": ["a search for a fragment's poses with the learned potential PET-MAD (67 atoms): 1,418 s on 16 vCPUs (AMD EPYC).", "a search for a step's saddles with the learned potential PET-MAD (67 atoms): 2,257 s on 16 vCPUs (AMD EPYC 9755).", "rev-vdW-DF2 search for a saddle and its ends in our DFT code, with the learned potential PET-MAD choosing the steps (67 atoms): 586 s on 16 vCPUs (Intel Xeon Platinum 8375C).", "rev-vdW-DF2 relaxation of a slab in our DFT code (54 atoms): 18 s on 16 vCPUs (AMD EPYC).", "rev-vdW-DF2 single point on a slab in our DFT code, with a search for lower electronic states, 3 runs (54 to 67 atoms): 11 to 228 s each on 16 vCPUs (AMD EPYC, AMD EPYC 9755).", "r²SCAN+rVV10 single point on a slab in our DFT code, with a search for lower electronic states, 2 runs (54 to 67 atoms): 91 to 105 s each on 16 vCPUs (Intel Xeon, Intel Xeon 6975P-C).", "optB88-vdW single point on a slab in our DFT code, with a search for lower electronic states, 2 runs (54 to 67 atoms): 44 to 50 s each on 16 vCPUs (AMD EPYC 9755, Intel Xeon).", "RPBE single point on a slab in our DFT code, with a search for lower electronic states, 2 runs (54 to 67 atoms): 16 to 24 s each on 16 vCPUs (AMD EPYC, AMD EPYC 9755).", "searches for saddles and their ends with a learned potential, and not DFT (67 atoms): 9 s on one shared H100.", "rev-vdW-DF2 force constants of an adsorbate by finite differences in our DFT code, 3 runs (67 atoms): 208 to 434 s each on 16 vCPUs (AMD EPYC 9755, Intel Xeon 6975P-C)."]}